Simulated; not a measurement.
{"formula": "AcNiOsO6", "space_group": "P312", "property": "electric field gradients and quadrupole couplings", "method": {"name": "r²SCAN+U (U = 2.4 eV on Ni)", "program": "our DFT code", "known_error": "These runs use our DFT code's usual PAW data, as the ground state did."}, "notes": ["The gradients are for atoms at rest. Vzz is the tensor's principal value of largest size. A coupling is the size of eQVzz/h, for the isotope's tabulated quadrupole moment Q (Stone, IAEA, INDC(NDS)-0833, 2021).", "Spin–orbit coupling is left out, which can move the gradients at and beside Os. In our tests it moved some heavy elements' by next to nothing, and Bi's in Bi₂Se₃ by over half.", "We haven't compared a gradient at Ac and Os with measurement, so the known error doesn't cover it.", "The gradients are those of the magnetic state, whose order, uneven filling of the orbitals or slight distortion can give a site a gradient or an asymmetry that the structure's symmetry forbids. Where it makes a site's atoms differ, the largest is given. An NQR line leaves out the hyperfine field of that order, which would split it.", "The gradient at Os depends on how its open d shell is filled, which spin–orbit coupling, left out here, can change. In our tests on four salts of Fe with nearly degenerate d orbitals, the splittings were mostly 1.6 to 3 times too large.", "The remaining notes are on the crystal's structure and ground state.", "The ground state's two gaps alone don't show whether spin–orbit coupling has inverted the bands.", "With spin–orbit coupling a gap in r²SCAN+U is usually too narrow, unless the bands are inverted, so it needn't be nearer the real one than the gap without.", "The magnetic orders were compared without spin–orbit coupling, which is strong on Os, and can change which is lowest.", "r²SCAN+U can choose the wrong magnetic order, or give one to a crystal that really has none."], "caution": "The crystal's structure or ground state is in some doubt; see the notes after the results.", "structure": {"cell": {"a": 5.232, "c": 5.226}, "sites": [["Ni", "1a", 0, 0, 0], ["Ac", "1d", "1/3", "2/3", 0.5], ["Os", "1e", "2/3", "1/3", 0], ["O", "6l", 0.3531, 0.0595, 0.7946]], "relaxed_in": "r²SCAN+U (U = 2.4 eV on Ni)", "starting_structure": "a calculated one from the Alexandria database"}, "values": {"sites": {"Ni": {"Vzz_1e21_V_per_m2": 0.78, "asymmetry": 0.0, "isotope": "61Ni", "quadrupole_coupling_size_MHz": 3.07, "highest_NQR_line_MHz": 1.54}, "Ac": {"Vzz_1e21_V_per_m2": -2.75, "asymmetry": 0.0}, "Os": {"Vzz_1e21_V_per_m2": -31.9, "asymmetry": 0.0, "Vzz_axis": "along c", "isotope": "189Os", "quadrupole_coupling_size_MHz": 663, "highest_NQR_line_MHz": 332}, "O": {"Vzz_1e21_V_per_m2": 4.14, "asymmetry": 0.72, "isotope": "17O", "quadrupole_coupling_size_MHz": 2.57, "highest_NQR_line_MHz": 0.71}}}, "ground_state": {"method": "r²SCAN+U", "program": "our DFT code", "energy_above_hull_meV_per_atom": 24, "magnetic_order": "antiferromagnetic"}, "notes_on_the_results": {"notes": ["By Löwdin's projections in our DFT code, Os's d orbitals hold 5.47 electrons, and dxy + dx²−y² − (dxz + dyz)/2 − dz² is −0.30, with z along the axis of Vzz. These counts move charge from anions to cations, so they compare only between sites with like neighbours, and to about 0.03 electron. A positive imbalance makes Vzz more positive, but uneven p orbitals, which aren't counted, often outweigh it.", "The gradient at Ni is less sure than the known error says. In our repeats of gradients over 0.3 × 10²¹ V/m² that passed our other checks, our DFT code's and VASP's sizes differed by over a quarter at 17 of 48 sites of Ni, against 4% of the sites of most other elements.", "The remaining notes are on the crystal's structure and ground state.", "The electrons with a U may settle in several states, and this is the lowest that a search found in this cell.", "The crystal has moments on Os, which has no U, and in our tests on such compounds so narrow a gap in r²SCAN+U was typically a seventh of HSE06's."]}, "run_times": {"this_property": ["Our DFT code, r²SCAN+U single point with electric field gradients (18 atoms, 500 k-points, spin-polarised): 4.0 min on 4 vCPUs (Intel Xeon).", "Our DFT code, r²SCAN+U single point (18 atoms, 500 k-points, spin-polarised): 58 s on 16 vCPUs (Intel Xeon).", "Together these used 31 vCPU-minutes."]}}